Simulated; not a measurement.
{"material": "amorphous Ta₀.₇Lu₀.₃O₂.₂ on SiGe", "family": "amorphous insulators on silicon, germanium and other cubic channels", "design": {"channel": "SiGe", "host": "Ta", "guest": "Lu", "share": 0.3, "nitrogen": 0}, "what": "one periodic stack of amorphous Ta₀.₇Lu₀.₃O₂.₂ and SiGe(001), with two interfaces", "formula": "Lu11Ta25Ge44O95Si44", "method": "A stack is periodic, with two abrupt interfaces on SiGe(001), and has no native oxide, interlayer, hydrogen or fixed charge. The insulator has just enough extra anions to take the electrons of the faces' cut bonds. The channel is an unstrained, ordered cell of eight atoms, and not a random alloy. The insulator was melted and quenched between the faces by the learned potential PET-MAD, with every mass set to 25 u, under restraints that keep the channel whole, its back bonds free of anions, the anions apart and the film unpolarised. Then r²SCAN relaxed it for up to about eight steps at one k-point, with the channel's inner planes held, and lined up the two sides by the potentials at their atoms. The insulator's edges are medians over 5 cells of the glass alone, which PET-MAD quenched and r²SCAN relaxed. They are from PBE0 with 1/ε∞ of exact exchange, in one snapshot of PET-MAD's zero-point and 300 K vibrations. The channel's edges are HSE06's at r²SCAN's lattice, with the valence edge raised as spin–orbit coupling raises r²SCAN's. The code is our DFT code, but for the channel's lattice and spin–orbit shift and the glass's ε∞, which are VASP's.", "check_against_measurements": {"summary": "This method failed its check, against internal photoemission from one group on 12 channels and photoemission from seven groups on silicon. Between channels, a change in the insulator's conduction edge over the channel's valence edge was 0.68 eV off (root mean square), where 0.5 was allowed and predicting no change gives 0.70. A change of insulator was 0.69 eV off for electrons, against 0.64, and 0.87 for holes, against 0.92. Without silica, both were about twice as far off as predicting no change. Against internal photoemission, the conduction edges of insulators other than silica lay 0.5 eV too low on silicon, on average, and 0.5 eV too high on germanium. Barriers for holes were 0.7 eV too high on average, and Al₂O₃'s and HfO₂'s on silicon 0.9 to 2.3 eV too high. Nine of the alloy channels weren't compared, SiGe among them. The channel's gap, which the barrier for electrons subtracts, is unchecked, as are the density, the permittivity and the bonds.", "properties": {}}, "caveats": ["The potential feels no long-range field, and it sets where the ions near the interface end up, and so the interface's dipole. Melting eight pairs again in r²SCAN moved their mean barriers by up to 0.7 eV, and the standard errors leave that out.", "A stack has a gap if r²SCAN gives it over 0.3 eV at its one k-point. The others are averaged in, and the mean is unsound if they are the majority.", "By our own rule, a cell is partly crystallised if its cations' strongest Bragg peak is over half a perfect crystal's. Glassy ones have 0.15 to 0.4 of it, and some lie between.", "The hybrid's gaps of these glasses can miss those of real films by about 2 eV either way. Silica's is 9.9 eV against a measured 8.9 (Afanas'ev and Stesmans, 2000)."], "this_stack": {"electron_barrier_ev": 1.454, "hole_barrier_ev": 3.261, "r2scan_gap_at_one_k_point_ev": 1.106}, "mean_of_all_stacks": {"electron_barrier_ev": 1.178, "hole_barrier_ev": 3.538, "percent_with_a_gap": 100.0}, "partly_crystallised": false, "strongest_bragg_peak_of_the_cations": 0.268, "mean_atom_of_the_channel_faces": {"bonds_to_insulator_anions": 2.0, "bonds_to_insulator_cations": 0.0, "bonds_along_the_face": 0.0, "share_with_under_four_bonds": 0.0}, "largest_force_left_ev_angstrom": 0.336, "quench_ps": 14.1, "structure_from_learned_potential": {"lattice_angstrom": [[11.106, 0.0, 0.0], [0.0, 11.106, 0.0], [0.0, 0.0, 31.575]], "sites_fractional": [["Si", 0.983, 0.9917, 0.4401], ["Ge", 0.2128, 0.2298, 0.4339], ["Si", 0.0592, 0.5414, 0.4372], ["Ge", 0.2557, 0.7529, 0.4243], ["Si", 0.4706, 0.9478, 0.4424], ["Ge", 0.7444, 0.2541, 0.4456], ["Si", 0.5247, 0.4949, 0.4517], ["Ge", 0.7734, 0.7699, 0.4383], ["Si", 0.1197, 0.3811, 0.3913], ["Ge", 0.3802, 0.1154, 0.4008], ["Si", 0.1184, 0.8886, 0.3927], ["Ge", 0.3975, 0.6089, 0.3977], ["Si", 0.6208, 0.3755, 0.3988], ["Ge", 0.8771, 0.1339, 0.3984], ["Si", 0.6172, 0.8673, 0.3959], ["Ge", 0.8893, 0.6214, 0.398], ["Si", 0.9983, 0.2518, 0.3512], ["Ge", 0.2518, 0.0064, 0.3513], ["Si", 0.0028, 0.7515, 0.3515], ["Ge", 0.2549, 0.5015, 0.3513], ["Si", 0.5008, 0.2477, 0.3548], ["Ge", 0.745, 0.0042, 0.3542], ["Si", 0.5038, 0.7439, 0.3514], ["Ge", 0.7498, 0.4998, 0.3546], ["Si", 0.1223, 0.125, 0.3078], ["Ge", 0.3778, 0.375, 0.3078], ["Si", 0.1223, 0.625, 0.3078], ["Ge", 0.3778, 0.875, 0.3078], ["Si", 0.6223, 0.125, 0.3078], ["Ge", 0.8778, 0.375, 0.3078], ["Si", 0.6223, 0.625, 0.3078], ["Ge", 0.8778, 0.875, 0.3078], ["Si", 0.0027, 0.0, 0.2638], ["Ge", 0.2472, 0.25, 0.2638], ["Si", 0.0027, 0.5, 0.2638], ["Ge", 0.2472, 0.75, 0.2638], ["Si", 0.5027, 0.0, 0.2638], ["Ge", 0.7472, 0.25, 0.2638], ["Si", 0.5027, 0.5, 0.2638], ["Ge", 0.7472, 0.75, 0.2638], ["Si", 0.1223, 0.375, 0.2198], ["Ge", 0.3778, 0.125, 0.2198], ["Si", 0.1223, 0.875, 0.2198], ["Ge", 0.3778, 0.625, 0.2198], ["Si", 0.6223, 0.375, 0.2198], ["Ge", 0.8778, 0.125, 0.2198], ["Si", 0.6223, 0.875, 0.2198], ["Ge", 0.8778, 0.625, 0.2198], ["Si", 0.0027, 0.25, 0.1759], ["Ge", 0.2472, 0.0, 0.1759], ["Si", 0.0027, 0.75, 0.1759], ["Ge", 0.2472, 0.5, 0.1759], ["Si", 0.5027, 0.25, 0.1759], ["Ge", 0.7472, 0.0, 0.1759], ["Si", 0.5027, 0.75, 0.1759], ["Ge", 0.7472, 0.5, 0.1759], ["Si", 0.1223, 0.125, 0.1319], ["Ge", 0.3778, 0.375, 0.1319], ["Si", 0.1223, 0.625, 0.1319], ["Ge", 0.3778, 0.875, 0.1319], ["Si", 0.6223, 0.125, 0.1319], ["Ge", 0.8778, 0.375, 0.1319], ["Si", 0.6223, 0.625, 0.1319], ["Ge", 0.8778, 0.875, 0.1319], ["Si", 0.0058, 0.0027, 0.0876], ["Ge", 0.245, 0.2523, 0.0886], ["Si", 0.0052, 0.4998, 0.0872], ["Ge", 0.2474, 0.751, 0.0855], ["Si", 0.5012, 0.0023, 0.0885], ["Ge", 0.748, 0.2499, 0.0864], ["Si", 0.5011, 0.5016, 0.087], ["Ge", 0.7508, 0.7451, 0.0917], ["Si", 0.1284, 0.3803, 0.0427], ["Ge", 0.3783, 0.1312, 0.0459], ["Si", 0.1241, 0.881, 0.0415], ["Ge", 0.3813, 0.6299, 0.0415], ["Si", 0.6215, 0.3754, 0.043], ["Ge", 0.8883, 0.1329, 0.0435], ["Si", 0.6258, 0.8692, 0.0512], ["Ge", 0.8809, 0.6295, 0.0464], ["Si", 0.03, 0.2392, 0.9993], ["Ge", 0.2407, 0.0271, 0.997], ["Si", 0.9752, 0.7761, 0.003], ["Ge", 0.2672, 0.4924, 0.9952], ["Si", 0.476, 0.2742, 0.0019], ["Ge", 0.7709, 0.975, 0.0107], ["Si", 0.5313, 0.7396, 0.0033], ["Ge", 0.7322, 0.5261, 0.0033], ["O", 0.3638, 0.8449, 0.8476], ["O", 0.9785, 0.3104, 0.9588], ["Lu", 0.7203, 0.6726, 0.8713], ["O", 0.7986, 0.4932, 0.9541], ["Ta", 0.0802, 0.1085, 0.5273], ["Ta", 0.9757, 0.5147, 0.8355], ["O", 0.8728, 0.8686, 0.9855], ["O", 0.5518, 0.7362, 0.8906], ["O", 0.359, 0.1402, 0.8549], ["O", 0.998, 0.0269, 0.5711], ["Ta", 0.662, 0.6524, 0.5334], ["Ta", 0.1299, 0.7271, 0.9131], ["O", 0.9666, 0.9982, 0.4921], ["Ta", 0.3814, 0.1487, 0.9123], ["O", 0.2785, 0.2742, 0.9212], ["O", 0.4703, 0.9022, 0.7678], ["Ta", 0.0146, 0.0675, 0.7554], ["O", 0.0383, 0.7054, 0.9638], ["O", 0.5488, 0.2256, 0.8856], ["Ta", 0.1908, 0.5287, 0.757], ["O", 0.9481, 0.9236, 0.7927], ["O", 0.8135, 0.3604, 0.4798], ["Ta", 0.5754, 0.1009, 0.5303], ["O", 0.9975, 0.4968, 0.6553], ["O", 0.2248, 0.5293, 0.9432], ["O", 0.8709, 0.4184, 0.8023], ["O", 0.0291, 0.4664, 0.5698], ["O", 0.4033, 0.1363, 0.505], ["O", 0.3027, 0.326, 0.646], ["Ta", 0.9268, 0.4132, 0.5217], ["Lu", 0.1646, 0.3502, 0.5968], ["O", 0.3031, 0.0174, 0.9437], ["O", 0.5316, 0.2549, 0.5553], ["O", 0.1126, 0.6054, 0.8735], ["O", 0.5471, 0.7825, 0.6527], ["O", 0.4808, 0.1542, 0.7843], ["O", 0.3373, 0.7309, 0.7134], ["O", 0.7559, 0.2848, 0.7507], ["Lu", 0.6018, 0.8676, 0.5955], ["O", 0.7709, 0.7675, 0.4947], ["O", 0.1317, 0.4654, 0.809], ["O", 0.6922, 0.1107, 0.8086], ["Lu", 0.9286, 0.6308, 0.5921], ["O", 0.081, 0.4103, 0.7293], ["Ta", 0.7948, 0.2501, 0.8104], ["O", 0.7052, 0.9001, 0.7732], ["O", 0.2906, 0.9603, 0.6943], ["O", 0.9363, 0.1498, 0.8091], ["O", 0.9548, 0.6618, 0.8103], ["O", 0.8701, 0.6965, 0.6516], ["O", 0.1306, 0.8001, 0.6492], ["O", 0.6297, 0.6426, 0.9854], ["O", 0.2066, 0.2198, 0.5489], ["O", 0.2041, 0.8647, 0.7714], ["O", 0.4553, 0.5225, 0.6564], ["Ta", 0.4417, 0.848, 0.9066], ["Ta", 0.5883, 0.0291, 0.767], ["Lu", 0.9294, 0.9714, 0.8585], ["O", 0.7917, 0.0564, 0.8928], ["O", 0.8238, 0.5434, 0.5406], ["O", 0.5045, 0.1943, 0.96], ["Ta", 0.4098, 0.3534, 0.6917], ["O", 0.1222, 0.133, 0.9861], ["Lu", 0.2176, 0.1356, 0.6817], ["O", 0.287, 0.7714, 0.9219], ["O", 0.0729, 0.2656, 0.6517], ["O", 0.57, 0.3816, 0.7233], ["O", 0.0085, 0.7912, 0.5711], ["O", 0.1853, 0.0351, 0.6246], ["O", 0.5178, 0.0015, 0.9046], ["Ta", 0.9387, 0.6229, 0.6965], ["O", 0.3753, 0.2074, 0.7124], ["O", 0.2839, 0.8153, 0.5824], ["Ta", 0.4789, 0.668, 0.687], ["O", 0.6355, 0.0927, 0.7135], ["O", 0.2502, 0.3299, 0.4759], ["O", 0.3882, 0.3849, 0.9903], ["O", 0.4807, 0.0003, 0.5705], ["Lu", 0.3702, 0.8949, 0.5304], ["O", 0.9717, 0.2506, 0.5344], ["Ta", 0.4819, 0.2674, 0.8308], ["O", 0.6683, 0.1664, 0.4841], ["Ta", 0.8689, 0.3752, 0.917], ["O", 0.865, 0.734, 0.7355], ["O", 0.8151, 0.8228, 0.8534], ["O", 0.1139, 0.1283, 0.4624], ["O", 0.0297, 0.4802, 0.4824], ["O", 0.4774, 0.8224, 0.9664], ["O", 0.7512, 0.2609, 0.9443], ["Lu", 0.694, 0.4943, 0.7635], ["O", 0.5519, 0.2873, 0.6533], ["O", 0.3691, 0.384, 0.8407], ["O", 0.0221, 0.3879, 0.8827], ["O", 0.9525, 0.1865, 0.7197], ["O", 0.1639, 0.1239, 0.7543], ["O", 0.5338, 0.7624, 0.5442], ["Ta", 0.6701, 0.1279, 0.9219], ["O", 0.0475, 0.9457, 0.7135], ["Ta", 0.8275, 0.7906, 0.7896], ["Ta", 0.9703, 0.345, 0.6885], ["O", 0.6232, 0.3572, 0.8137], ["O", 0.0599, 0.8628, 0.8914], ["O", 0.8455, 0.4946, 0.7173], ["O", 0.3242, 0.458, 0.7314], ["O", 0.6801, 0.0284, 0.9697], ["O", 0.7549, 0.7538, 0.5748], ["O", 0.3568, 0.8543, 0.4584], ["O", 0.1945, 0.977, 0.5349], ["O", 0.6078, 0.5928, 0.4764], ["Ta", 0.1864, 0.8411, 0.7036], ["O", 0.5354, 0.9645, 0.4879], ["O", 0.8499, 0.5315, 0.8801], ["O", 0.7144, 0.6531, 0.806], ["O", 0.154, 0.6473, 0.4508], ["O", 0.3368, 0.4069, 0.5654], ["O", 0.6045, 0.5357, 0.5696], ["Ta", 0.6706, 0.2579, 0.6977], ["O", 0.8052, 0.3015, 0.6662], ["O", 0.4679, 0.4037, 0.486], ["O", 0.5817, 0.6276, 0.7294], ["O", 0.104, 0.6527, 0.7245], ["O", 0.296, 0.6384, 0.79], ["O", 0.8828, 0.8849, 0.4307], ["Lu", 0.8655, 0.8996, 0.5409], ["Ta", 0.3434, 0.8038, 0.791], ["Ta", 0.3618, 0.2957, 0.5189], ["O", 0.7068, 0.0099, 0.5572], ["Lu", 0.2174, 0.4237, 0.8848], ["O", 0.8008, 0.2906, 0.8687], ["Ta", 0.1437, 0.8984, 0.5943], ["Lu", 0.5031, 0.405, 0.5989]]}, "structure_after_r2scan": {"lattice_angstrom": [[11.106, 0.0, 0.0], [0.0, 11.106, 0.0], [0.0, 0.0, 31.575]], "sites_fractional": [["Si", 0.976, 0.9823, 0.4369], ["Ge", 0.2173, 0.2333, 0.4318], ["Si", 0.0577, 0.539, 0.4352], ["Ge", 0.2551, 0.7513, 0.4229], ["Si", 0.4697, 0.9466, 0.441], ["Ge", 0.7475, 0.2526, 0.4451], ["Si", 0.5306, 0.4962, 0.4488], ["Ge", 0.7672, 0.7642, 0.4374], ["Si", 0.1206, 0.3799, 0.3901], ["Ge", 0.3814, 0.1153, 0.4009], ["Si", 0.1195, 0.8855, 0.3918], ["Ge", 0.3976, 0.6087, 0.3977], ["Si", 0.6261, 0.374, 0.3981], ["Ge", 0.8784, 0.1338, 0.398], ["Si", 0.6152, 0.8642, 0.3952], ["Ge", 0.887, 0.6201, 0.398], ["Si", 0.9977, 0.2519, 0.3504], ["Ge", 0.2517, 0.006, 0.3508], ["Si", 0.001, 0.7503, 0.3512], ["Ge", 0.2552, 0.5014, 0.3506], ["Si", 0.5015, 0.2478, 0.3543], ["Ge", 0.7445, 0.0027, 0.354], ["Si", 0.5022, 0.7428, 0.3505], ["Ge", 0.751, 0.4989, 0.3533], ["Si", 0.1223, 0.125, 0.3078], ["Ge", 0.3778, 0.375, 0.3078], ["Si", 0.1223, 0.625, 0.3078], ["Ge", 0.3778, 0.875, 0.3078], ["Si", 0.6223, 0.125, 0.3078], ["Ge", 0.8778, 0.375, 0.3078], ["Si", 0.6223, 0.625, 0.3078], ["Ge", 0.8778, 0.875, 0.3078], ["Si", 0.0027, 0.0, 0.2638], ["Ge", 0.2472, 0.25, 0.2638], ["Si", 0.0027, 0.5, 0.2638], ["Ge", 0.2472, 0.75, 0.2638], ["Si", 0.5027, 0.0, 0.2638], ["Ge", 0.7472, 0.25, 0.2638], ["Si", 0.5027, 0.5, 0.2638], ["Ge", 0.7472, 0.75, 0.2638], ["Si", 0.1223, 0.375, 0.2198], ["Ge", 0.3778, 0.125, 0.2198], ["Si", 0.1223, 0.875, 0.2198], ["Ge", 0.3778, 0.625, 0.2198], ["Si", 0.6223, 0.375, 0.2198], ["Ge", 0.8778, 0.125, 0.2198], ["Si", 0.6223, 0.875, 0.2198], ["Ge", 0.8778, 0.625, 0.2198], ["Si", 0.0027, 0.25, 0.1759], ["Ge", 0.2472, 0.0, 0.1759], ["Si", 0.0027, 0.75, 0.1759], ["Ge", 0.2472, 0.5, 0.1759], ["Si", 0.5027, 0.25, 0.1759], ["Ge", 0.7472, 0.0, 0.1759], ["Si", 0.5027, 0.75, 0.1759], ["Ge", 0.7472, 0.5, 0.1759], ["Si", 0.1223, 0.125, 0.1319], ["Ge", 0.3778, 0.375, 0.1319], ["Si", 0.1223, 0.625, 0.1319], ["Ge", 0.3778, 0.875, 0.1319], ["Si", 0.6223, 0.125, 0.1319], ["Ge", 0.8778, 0.375, 0.1319], ["Si", 0.6223, 0.625, 0.1319], ["Ge", 0.8778, 0.875, 0.1319], ["Si", 0.0034, 0.0042, 0.0873], ["Ge", 0.245, 0.2517, 0.0885], ["Si", 0.004, 0.4994, 0.0872], ["Ge", 0.2467, 0.7511, 0.0858], ["Si", 0.5005, 0.0022, 0.0882], ["Ge", 0.7468, 0.2503, 0.0865], ["Si", 0.4987, 0.5015, 0.0866], ["Ge", 0.7491, 0.7462, 0.0915], ["Si", 0.1253, 0.3771, 0.0423], ["Ge", 0.376, 0.1291, 0.0444], ["Si", 0.121, 0.8792, 0.0416], ["Ge", 0.377, 0.6289, 0.0403], ["Si", 0.6177, 0.3731, 0.0423], ["Ge", 0.8829, 0.1315, 0.0422], ["Si", 0.6235, 0.8688, 0.0498], ["Ge", 0.8778, 0.6278, 0.046], ["Si", 0.0267, 0.2365, 0.9991], ["Ge", 0.2335, 0.0255, 0.997], ["Si", 0.9729, 0.7741, 0.0033], ["Ge", 0.2632, 0.4867, 0.9948], ["Si", 0.4714, 0.2739, 0.0007], ["Ge", 0.7683, 0.9717, 0.0087], ["Si", 0.5288, 0.7376, 0.0028], ["Ge", 0.7273, 0.5247, 0.0035], ["O", 0.356, 0.8403, 0.8466], ["O", 0.9753, 0.3093, 0.9585], ["Lu", 0.7135, 0.6648, 0.8729], ["O", 0.7895, 0.4876, 0.9535], ["Ta", 0.087, 0.1088, 0.524], ["Ta", 0.9651, 0.5075, 0.8336], ["O", 0.8723, 0.866, 0.9838], ["O", 0.5426, 0.7283, 0.8891], ["O", 0.3564, 0.1272, 0.8543], ["O", 0.9958, 0.025, 0.5664], ["Ta", 0.6604, 0.6493, 0.5329], ["Ta", 0.1281, 0.7064, 0.9146], ["O", 0.9709, 0.995, 0.4888], ["Ta", 0.3785, 0.1413, 0.9126], ["O", 0.2708, 0.2632, 0.9199], ["O", 0.4606, 0.9017, 0.7667], ["Ta", 0.0021, 0.0679, 0.7598], ["O", 0.0366, 0.6965, 0.9656], ["O", 0.5402, 0.2205, 0.8843], ["Ta", 0.173, 0.5363, 0.7553], ["O", 0.9404, 0.9187, 0.794], ["O", 0.8224, 0.3506, 0.4811], ["Ta", 0.5722, 0.1011, 0.5284], ["O", 0.9574, 0.4948, 0.6493], ["O", 0.2154, 0.5233, 0.9422], ["O", 0.8492, 0.4181, 0.8018], ["O", 0.035, 0.483, 0.5677], ["O", 0.4117, 0.1387, 0.4993], ["O", 0.3067, 0.3687, 0.6365], ["Ta", 0.9302, 0.4165, 0.5222], ["Lu", 0.1621, 0.3515, 0.589], ["O", 0.2988, 0.0112, 0.9436], ["O", 0.5264, 0.2537, 0.5545], ["O", 0.104, 0.5909, 0.8724], ["O", 0.5473, 0.7893, 0.6533], ["O", 0.4571, 0.1579, 0.7773], ["O", 0.329, 0.7356, 0.7131], ["O", 0.7428, 0.2781, 0.749], ["Lu", 0.6012, 0.8694, 0.5947], ["O", 0.7707, 0.7653, 0.4939], ["O", 0.1156, 0.4555, 0.8043], ["O", 0.6567, 0.1163, 0.8109], ["Lu", 0.9215, 0.632, 0.5939], ["O", 0.0413, 0.444, 0.7237], ["Ta", 0.7684, 0.2532, 0.8108], ["O", 0.6981, 0.9082, 0.7732], ["O", 0.281, 0.9661, 0.6929], ["O", 0.9064, 0.1514, 0.8056], ["O", 0.9442, 0.6554, 0.8094], ["O", 0.8826, 0.7096, 0.6546], ["O", 0.129, 0.8092, 0.6476], ["O", 0.6258, 0.6403, 0.984], ["O", 0.2194, 0.215, 0.5439], ["O", 0.197, 0.8641, 0.7707], ["O", 0.4601, 0.5327, 0.6571], ["Ta", 0.4353, 0.8413, 0.9059], ["Ta", 0.5711, 0.0317, 0.7655], ["Lu", 0.9284, 0.9548, 0.8611], ["O", 0.7884, 0.0542, 0.8895], ["O", 0.8204, 0.5407, 0.5408], ["O", 0.5004, 0.1909, 0.9591], ["Ta", 0.388, 0.3574, 0.6881], ["O", 0.1163, 0.1302, 0.9833], ["Lu", 0.1637, 0.12, 0.6811], ["O", 0.2834, 0.7604, 0.9209], ["O", 0.0683, 0.2803, 0.6467], ["O", 0.5478, 0.3759, 0.7231], ["O", 0.0039, 0.7917, 0.5703], ["O", 0.1703, 0.0392, 0.6215], ["O", 0.513, 0.9946, 0.9034], ["Ta", 0.9269, 0.6148, 0.6985], ["O", 0.3168, 0.2196, 0.7038], ["O", 0.2762, 0.8108, 0.58], ["Ta", 0.4751, 0.6765, 0.6874], ["O", 0.617, 0.092, 0.7112], ["O", 0.2592, 0.3405, 0.4711], ["O", 0.3862, 0.3839, 0.986], ["O", 0.4774, 0.998, 0.5681], ["Lu", 0.3711, 0.8864, 0.5292], ["O", 0.9928, 0.2615, 0.5391], ["Ta", 0.4667, 0.2542, 0.8286], ["O", 0.6706, 0.1631, 0.4832], ["Ta", 0.8614, 0.3693, 0.9173], ["O", 0.8486, 0.7273, 0.7369], ["O", 0.8069, 0.8158, 0.8543], ["O", 0.1184, 0.1391, 0.4625], ["O", 0.0281, 0.4816, 0.481], ["O", 0.4735, 0.8182, 0.9652], ["O", 0.7495, 0.2521, 0.9446], ["Lu", 0.6749, 0.4947, 0.7626], ["O", 0.533, 0.2855, 0.6528], ["O", 0.3546, 0.3707, 0.8388], ["O", 0.0106, 0.3736, 0.8796], ["O", 0.979, 0.1934, 0.7168], ["O", 0.1478, 0.1105, 0.7717], ["O", 0.5322, 0.7608, 0.5437], ["Ta", 0.6664, 0.1238, 0.9193], ["O", 0.0474, 0.9616, 0.7119], ["Ta", 0.8106, 0.7892, 0.7896], ["Ta", 0.9532, 0.3458, 0.6829], ["O", 0.6055, 0.3549, 0.8119], ["O", 0.0542, 0.8407, 0.8927], ["O", 0.8102, 0.4964, 0.7135], ["O", 0.2977, 0.4632, 0.7264], ["O", 0.6791, 0.0212, 0.966], ["O", 0.7528, 0.7512, 0.5748], ["O", 0.354, 0.8554, 0.4568], ["O", 0.197, 0.977, 0.5327], ["O", 0.6108, 0.5953, 0.4746], ["Ta", 0.1805, 0.8442, 0.7028], ["O", 0.5363, 0.9602, 0.4865], ["O", 0.8461, 0.5256, 0.88], ["O", 0.7007, 0.6545, 0.807], ["O", 0.15, 0.6475, 0.4482], ["O", 0.3328, 0.4146, 0.5576], ["O", 0.5958, 0.5324, 0.5671], ["Ta", 0.6533, 0.257, 0.6968], ["O", 0.7933, 0.2871, 0.6646], ["O", 0.4794, 0.4008, 0.4825], ["O", 0.5694, 0.635, 0.7319], ["O", 0.091, 0.6656, 0.7233], ["O", 0.28, 0.6363, 0.789], ["O", 0.8729, 0.8822, 0.4286], ["Lu", 0.8626, 0.8998, 0.5385], ["Ta", 0.3339, 0.8009, 0.79], ["Ta", 0.367, 0.298, 0.5143], ["O", 0.7047, 0.0078, 0.556], ["Lu", 0.2041, 0.4114, 0.8841], ["O", 0.7825, 0.291, 0.869], ["Ta", 0.1372, 0.8973, 0.5916], ["Lu", 0.4854, 0.4082, 0.5983]]}, "definitions": "The barrier for holes is the channel's valence edge less the insulator's, and that for electrons is the insulator's conduction edge less the channel's. By our own rule, the glass's valence edge passes over one filled level for every 20 anions, which in oxides usually puts it 0.2 to 0.7 eV under the highest, and with nitrogen can put it further. Its conduction edge passes over up to as many empty levels that are spread over fewer than ten atoms.", "run_times": ["r²SCAN and HSE06 on the channel's crystal in our DFT code (8 atoms): 40 s on 16 vCPUs (AMD EPYC).", "melt, quench and vibrations of the glass with PET-MAD, 5 runs (96 atoms): 981 to 3,598 s each on 4 vCPUs (AMD EPYC, Intel Xeon).", "r²SCAN relaxation of the glass in our DFT code, 5 runs (96 atoms): 207 to 606 s each on 16 vCPUs (AMD EPYC, Intel Xeon).", "levels of the glass in our DFT code, once with HSE06 and twice with dielectric-dependent PBE0, 5 runs (96 atoms): 291 to 704 s each on 16 vCPUs (AMD EPYC, Intel Xeon).", "melt and quench of the insulator on the channel with PET-MAD, 10 runs (219 atoms): 539 to 1,274 s each on 16 vCPUs (Intel Xeon).", "r²SCAN relaxation of the stack in our DFT code, 10 runs (219 atoms): 203 to 470 s each on 16 vCPUs (AMD EPYC, Intel Xeon).", "melt, quench and vibrations of the glass with PET-MAD, with no result as it passed its time limit: 14,404 s on 4 vCPUs (Intel Xeon)."]}